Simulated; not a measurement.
{"title": "On bare monoclinic HfO₂(-111), SOF₂ hands one F to one Hf atom, while the rest of it bonds to an O atom", "sort": "barrier of a ligand's transfer to an oxide", "process": "A model of a step in thermal atomic layer etching. Materials and reagents are varied systematically, so this pair needn't be a known or workable etch.", "equation": "O* + SOF₂ → O–SOF* + F*", "notation": "A star marks what is bound to the surface. Each gas is the one written molecule, though some would condense or form dimers, as those of Al and Ga do strongly.", "surface": "bare monoclinic HfO₂(-111). The reacting atom is one of the top Hf atoms, chosen for its low coordination. It starts with 6 O as neighbours. Only paths that hand the ligand to that atom were searched.", "series": [{"series": "On oxides, SOF₂ hands one F to a metal atom, while the rest of it bonds to an O atom", "what_changes": "the surface", "here": "bare monoclinic HfO₂(-111)"}, {"series": "On bare monoclinic HfO₂(-111), a reagent hands one F to one Hf atom, while the rest of it bonds to an O atom", "what_changes": "the reagent", "here": "SOF₂"}], "method": {"slab": "The slab was cut from the bulk crystal, with 3 trilayers, of which the lowest is held. Its back is bare and relaxed. For this record DFT relaxed all but the 36 held atoms of the slab's 108 (Hf₃₆O₇₂), in a periodic cell of 11.87 by 12.09 Å at 114° (1.31 nm²) that is 27.5 Å high.", "dft": "Plane-wave PAW DFT, with a cutoff of 570 eV (around which the plane waves fade out), the Γ point alone, Gaussian smearing of 0.02 eV and a dipole correction. Each gas is one molecule in a box, at the same cutoff. Structures were converged on r²SCAN+rVV10's own forces, to 0.03 eV/Å unless a doubt says otherwise, by our optimiser, in which a learned potential only chooses the next point. Each energy is then a single point with a search for lower electronic states, magnetic ones included. The values in HSE06-D3(BJ), rev-vdW-DF2, RPBE and ωB97M-V are such single points on r²SCAN+rVV10's structures, and not those methods' own minima or saddles. RPBE has no dispersion term, so can put a state that dispersion binds, as it does a large adsorbed molecule, far too high.", "search": "Paths were searched with the potential PET-MAD (PET-MAD-S 1.6, learned from r²SCAN without spin), with D3(BJ) added. From 16 choices of reacting atoms it relaxed 224 poses with the bonds half made, tried to climb from 34 of them to saddles, and drove the bonds from 20 other starts, and found 29 paths, repeats included. The choices were of these sorts: S goes to a bridging O of the same Hf atom; S goes to a bridging O that isn't bonded to that Hf atom. 4 of the lowest paths were then tried in DFT. The record gives one that runs downhill from the gas if there is one, and otherwise the lowest, preferring those without side reactions. Each saddle has a negative curvature in DFT, and was followed down on both sides. A lower path, or another reaction altogether, may exist.", "zero_point_terms": "They are harmonic, from the vibrations of 12 atoms at and around the reacting bonds, with all the others held.", "warnings": "The optimiser's points go through the program's interface for dynamics, which can warn of a trajectory's energy whenever the search jumps to an unrelated structure. A real change of electronic state at a given structure shows against its single point, and is then listed as a doubt."}, "known_errors": ["This sort of step hasn't been checked against measurements on surfaces.", "A search with twice the effort and another seed led DFT to a highest saddle or a product over 0.1 eV lower in 8 of 28 repeated cases (by up to 1.19 eV), and to another sort of outcome in 3. On bare oxides alone, it found a lower one in 4 of 7. A finer k-mesh changed 14 cases' energies by 0.003 eV on average (0.4% of their mean size), and by at most 0.01.", "Molecules and crystals passed our check of the changes between like cases, against measured or tabulated enthalpies, which include the vibrations that these energies lack. r²SCAN+rVV10's mean errors, with their shares of the enthalpies' mean size, were 0.17 eV (5%) for 19 sublimations of halides, 0.10 eV (9%) for 13 gaseous dimers and adducts, 0.31 eV (33%) for 9 gas reactions that each exchange two to four F for Cl (half of it from InF₃ alone) and 0.33 eV (35%) for 4 reactions that form gaseous acetylacetonates. In the first two groups its values mostly lie above the enthalpies. On r²SCAN+rVV10's structures the four shares were 4, 8, 50 and 52% in HSE06-D3(BJ); 11, 10, 39 and 46% in rev-vdW-DF2; 43, 42, 41 and 53% in RPBE; 4, 5, 35 and 24% in ωB97M-V.", "Energies are electronic ones, extrapolated to no smearing, with no zero-point, thermal or entropy terms and no spin–orbit coupling. They hold for this slab and coverage, and the slab's size wasn't varied for this case.", "Products in which the halogen has also taken the site of one of the surface's O weren't sought, so the series leave out the few that turned up. "], "reacting_bonds": {"site_and_mechanism": "S goes to a bridging O of the same Hf atom", "bonds_to_form": ["F112–Hf99", "S109–O106"], "bonds_to_break": ["S109–F112"], "bonds_free_to_break_or_stay": ["O106–Hf99"]}, "outcome": "One saddle was found on the path.", "values": [{"quantity": "barrier", "definition": "The energy of the saddle less that of the path's start.", "eV": {"r²SCAN+rVV10": 0.02, "HSE06-D3(BJ)": 0.06, "rev-vdW-DF2": 0.01, "RPBE": 0.04, "ωB97M-V": 0.06}, "agreement": "The slab's 4 methods with dispersion span 0.05 eV.", "zero_point_term_to_add_eV": {"r²SCAN+rVV10": -0.01}}, {"quantity": "saddle's energy from the gas", "definition": "The energy of the saddle less that of the reactants apart. It's negative where the saddle lies below the gas's level.", "eV": {"r²SCAN+rVV10": -1.12, "HSE06-D3(BJ)": -0.96, "rev-vdW-DF2": -0.88, "RPBE": 0.18, "ωB97M-V": -1.0}, "agreement": "The slab's 4 methods with dispersion agree on the sign, and span 0.24 eV, or 21% of r²SCAN+rVV10's value. RPBE, without dispersion, has the opposite sign to r²SCAN+rVV10.", "zero_point_term_to_add_eV": {"r²SCAN+rVV10": 0.02}}, {"quantity": "reverse barrier", "definition": "The energy of the saddle less that of the path's end.", "eV": {"r²SCAN+rVV10": 1.61, "HSE06-D3(BJ)": 1.74, "rev-vdW-DF2": 1.38, "RPBE": 1.39, "ωB97M-V": 1.76}, "agreement": "The slab's 4 methods with dispersion span 0.38 eV, or 24% of r²SCAN+rVV10's value.", "zero_point_term_to_add_eV": {"r²SCAN+rVV10": -0.04}}, {"quantity": "largest rise", "definition": "Each method's own largest rise from one state to a later one, between the reactants and the products, among the states that it calculated. In r²SCAN+rVV10 it's from the path's start to the saddle.", "eV": {"r²SCAN+rVV10": 0.02, "HSE06-D3(BJ)": 0.06, "rev-vdW-DF2": 0.01, "RPBE": 0.18, "ωB97M-V": 0.06}, "agreement": "The slab's 4 methods with dispersion span 0.05 eV.", "zero_point_term_to_add_eV": {"r²SCAN+rVV10": -0.01}}, {"quantity": "adsorption energy", "definition": "The energy of the path's start less that of the reactants apart. It's negative where the gas binds. That state is a chemically bound adduct, with S109–O106 formed. Only places near the reacting sites were searched.", "eV": {"r²SCAN+rVV10": -1.14, "HSE06-D3(BJ)": -1.02, "rev-vdW-DF2": -0.89, "RPBE": 0.14, "ωB97M-V": -1.06}, "agreement": "The slab's 4 methods with dispersion agree on the sign, and span 0.25 eV, or 22% of r²SCAN+rVV10's value. RPBE, without dispersion, has the opposite sign to r²SCAN+rVV10.", "zero_point_term_to_add_eV": {"r²SCAN+rVV10": 0.03}}, {"quantity": "reaction energy", "definition": "The energy of the path's end less that of the reactants apart. It's negative where the step releases energy. The product is the minimum in which this path ends, and may not be the lowest.", "eV": {"r²SCAN+rVV10": -2.72, "HSE06-D3(BJ)": -2.7, "rev-vdW-DF2": -2.26, "RPBE": -1.21, "ωB97M-V": -2.76}, "agreement": "The slab's 4 methods with dispersion agree on the sign, and span 0.50 eV, or 18% of r²SCAN+rVV10's value. RPBE, without dispersion, has the same sign as r²SCAN+rVV10.", "zero_point_term_to_add_eV": {"r²SCAN+rVV10": 0.06}}], "rate_constants": {"about": "log₁₀ of rates in s⁻¹ over one saddle at one site, by harmonic transition-state theory. Each takes its method's energies, and r²SCAN+rVV10's quantum vibrations of the atoms that the zero-point terms cover, with those under 50 cm⁻¹ raised to that. The spread is that of the methods with dispersion. It isn't the whole error, since tunnelling, other paths, anharmonic motion and the other atoms' entropy are left out. None is given where a barrier is too low for the theory, or from a molecule that the method binds by under 3kT. They haven't been checked against measurements, and aren't rates of growth or etching.", "tables": [{"of": "From the path's start over the saddle. The molecule can desorb instead, so this doesn't rank gases by how readily they react.", "rates": [{"celsius": 150, "log10_per_second": {"r²SCAN+rVV10": null, "HSE06-D3(BJ)": 11.9, "rev-vdW-DF2": null, "RPBE": null, "ωB97M-V": 12.0}}, {"celsius": 250, "log10_per_second": {"r²SCAN+rVV10": null, "HSE06-D3(BJ)": 12.1, "rev-vdW-DF2": null, "RPBE": null, "ωB97M-V": 12.1}}, {"celsius": 350, "log10_per_second": {"r²SCAN+rVV10": null, "HSE06-D3(BJ)": 12.1, "rev-vdW-DF2": null, "RPBE": null, "ωB97M-V": 12.2}}]}, {"of": "Backwards from the path's end over the saddle.", "rates": [{"celsius": 150, "log10_per_second": {"r²SCAN+rVV10": -6.2, "HSE06-D3(BJ)": -7.9, "rev-vdW-DF2": -3.5, "RPBE": -3.7, "ωB97M-V": -8.1}, "spread_in_decades": 4.6}, {"celsius": 250, "log10_per_second": {"r²SCAN+rVV10": -2.6, "HSE06-D3(BJ)": -4.0, "rev-vdW-DF2": -0.5, "RPBE": -0.6, "ωB97M-V": -4.1}, "spread_in_decades": 3.6}, {"celsius": 350, "log10_per_second": {"r²SCAN+rVV10": -0.2, "HSE06-D3(BJ)": -1.3, "rev-vdW-DF2": 1.6, "RPBE": 1.5, "ωB97M-V": -1.4}, "spread_in_decades": 3.0}]}]}, "notes": ["In the potential, 1 of the 29 paths that were found reached the product with no saddle.", "The bond S109–O106 is already made at the path's start, so the reagent is chemically bound there. DFT relaxed the hovering gas straight into that adduct."], "states": {"about": "All of these are r²SCAN+rVV10's, unless a key names another method. An atom's number is its place in the cell, and a bonded neighbour is any atom within about 1.3 times the sum of the covalent radii, which at a saddle can be a mere contact. Energies count from the surface before the step, with any arriving gas far away. An imaginary wavenumber is from DFT's curvature along a direction that the optimiser's model gave, so its size is a lower limit. Stiff vibrations are the harmonic ones above 1300 cm⁻¹, of the atoms around the reacting bonds alone. A slab's gap and edges are those of the whole thin slab at its k-points, surface states and underside included, so they aren't the material's own. Where a molecule has no bound empty level, its LUMO is a state of its box. The dipole is the whole cell's, and is positive where its positive end is on top.", "in_order": [{"state": "the surface before the step", "is": "a minimum", "lengths_Å": {"O106–Hf99": 1.97}, "bonded_neighbours_Å": {"Hf99": "O106 1.97, O75 1.99, O96 2.11, O78 2.24, O102 2.26, O105 2.26", "O106": "Hf82 1.97, Hf99 1.97"}, "bader_charges_e": {"Hf99": 2.69, "O106": -1.25}, "gap_eV": {"r²SCAN+rVV10": 4.56, "HSE06-D3(BJ)": 5.67}, "band_edges_from_the_vacuum_eV": {"r²SCAN+rVV10": {"highest_filled": -6.86, "lowest_empty": -2.3}, "HSE06-D3(BJ)": {"highest_filled": -7.54, "lowest_empty": -1.87}}, "dipole_e_Å": 0.0}, {"state": "the arriving gas", "is": "a molecule of SOF₂", "lengths_Å": {"S109–F112": 1.6}, "stiff_vibrations_per_cm": [1335], "bonded_neighbours_Å": {"S109": "O110 1.42, F111 1.60, F112 1.60", "F112": "S109 1.60"}, "bader_charges_e": {"S109": 2.66, "F112": -0.69}, "homo_lumo_gap_eV": {"r²SCAN+rVV10": 6.36, "HSE06-D3(BJ)": 7.59}}, {"state": "the path's start", "is": "a minimum", "energy_eV": -1.14, "lengths_Å": {"F112–Hf99": 2.3, "S109–O106": 1.82, "S109–F112": 1.78, "O106–Hf99": 2.14}, "bonded_neighbours_Å": {"Hf99": "O96 2.04, O75 2.04, O78 2.14, O106 2.14, O105 2.22, O102 2.25, F112 2.30", "O106": "S109 1.82, Hf82 2.08, Hf99 2.14", "S109": "O110 1.48, O106 1.82, F111 1.68, F112 1.78", "F112": "S109 1.78, Hf99 2.30"}, "bader_charges_e": {"Hf99": 2.75, "O106": -1.21, "S109": 2.38, "F112": -0.64, "sum over the atoms from the gas": -0.26}, "gap_eV": {"r²SCAN+rVV10": 4.19, "HSE06-D3(BJ)": 5.35}, "dipole_e_Å": -0.29, "other_bonds_since_the_reactants": "Hf88–O110 formed"}, {"state": "the saddle", "is": "a saddle", "energy_eV": -1.12, "lengths_Å": {"F112–Hf99": 2.14, "S109–O106": 1.71, "S109–F112": 1.98, "O106–Hf99": 2.2}, "angles_deg": {"S109–F112–Hf99": 102, "O106–Hf99–F112": 63, "F112–S109–O106": 76, "Hf99–O106–S109": 110}, "imaginary_wavenumber_per_cm": 128, "bonded_neighbours_Å": {"Hf99": "O96 2.04, O75 2.07, O78 2.13, O106 2.20, O105 2.21, O102 2.25, F112 2.14, S109 3.21", "O106": "S109 1.71, Hf82 2.11, Hf99 2.20", "S109": "O110 1.49, O106 1.71, F111 1.69, F112 1.98, Hf99 3.21", "F112": "S109 1.98, Hf99 2.14"}, "bader_charges_e": {"Hf99": 2.76, "O106": -1.24, "S109": 2.35, "F112": -0.65, "sum over the atoms from the gas": -0.26}, "gap_eV": {"r²SCAN+rVV10": 3.5, "HSE06-D3(BJ)": 4.64}, "dipole_e_Å": -0.36, "other_bonds_since_the_reactants": "Hf88–O110 formed"}, {"state": "the path's end", "is": "a minimum", "energy_eV": -2.72, "lengths_Å": {"F112–Hf99": 1.92, "S109–O106": 1.54, "S109–F112": 3.36, "O106–Hf99": 2.41}, "bonded_neighbours_Å": {"Hf99": "F112 1.92, O96 2.06, O78 2.10, O75 2.16, O105 2.18, O102 2.30, O106 2.41", "O106": "S109 1.54, Hf82 2.26, Hf99 2.41", "S109": "O110 1.48, O106 1.54, F111 1.59", "F112": "Hf99 1.92"}, "bader_charges_e": {"Hf99": 2.76, "O106": -1.38, "S109": 2.68, "F112": -0.72, "sum over the atoms from the gas": -0.1}, "gap_eV": {"r²SCAN+rVV10": 4.56, "HSE06-D3(BJ)": 5.68}, "dipole_e_Å": -0.24, "other_bonds_since_the_reactants": "Hf88–O110 formed"}]}, "structures": {"about": "Positions in Å of the reacting groups and the atoms that hold them, with the vacuum along +z. The minima and saddles are r²SCAN+rVV10's. The slab is periodic in its plane, so two bonded atoms may be printed a cell apart.", "the path's start": "O75 -0.31 2.54 12.34; O78 -3.02 3.55 12.62; Hf82 1.49 1.71 13.23; Hf88 1.97 5.61 13.44; O96 -0.04 5.07 13.47; Hf99 -1.27 3.50 13.86; O102 -2.39 1.59 14.25; O105 -2.37 5.38 14.29; O106 0.49 2.69 14.77; S109 0.91 3.70 16.23; O110 1.66 4.74 15.48; F111 0.74 4.67 17.60; F112 -0.81 4.07 16.04", "the saddle": "O75 -0.29 2.53 12.36; O78 -3.03 3.55 12.63; Hf82 1.50 1.70 13.20; Hf88 1.97 5.61 13.44; O96 -0.04 5.07 13.48; Hf99 -1.30 3.51 13.88; O102 -2.39 1.58 14.23; O105 -2.38 5.40 14.28; O106 0.54 2.70 14.78; S109 0.94 3.61 16.18; O110 1.66 4.72 15.48; F111 0.56 4.59 17.51; F112 -1.01 3.88 15.97", "the path's end": "O75 -0.26 2.52 12.42; O78 -3.04 3.57 12.65; Hf82 1.51 1.67 13.18; Hf88 1.98 5.62 13.45; O96 -0.03 5.07 13.60; Hf99 -1.38 3.56 13.95; O102 -2.38 1.49 14.10; O105 -2.39 5.47 14.25; O106 0.63 2.73 14.97; S109 1.49 3.43 16.04; O110 1.83 4.78 15.53; F111 0.38 3.78 17.12; F112 -1.86 3.43 15.80"}, "run_times": ["search for a molecule's low forms with the learned potential OrbMol-v2 (4 atoms): 14 s on 8 vCPUs (AMD EPYC).", "search for the step's paths with the learned potential PET-MAD and D3(BJ) (112 atoms): 3,128 s on 16 vCPUs (Intel Xeon).", "r²SCAN+rVV10 relaxation, with the learned potential PET-MAD choosing the steps, 7 runs (108 to 112 atoms): 40 to 102 s each on 16 vCPUs (AMD EPYC, Intel Xeon).", "r²SCAN+rVV10 single point, with a search for lower electronic states, 10 runs (108 to 112 atoms): 88 to 364 s each on 16 vCPUs (AMD EPYC, Intel Xeon, Intel Xeon 6975P-C).", "r²SCAN+rVV10 relaxation of a molecule in the DFT code, with the learned potential PET-MAD choosing the steps (4 atoms): 87 s on 8 vCPUs (Intel Xeon).", "r²SCAN+rVV10 single point of a molecule in the DFT code, with a search for lower electronic states (4 atoms): 25 s on 8 vCPUs (AMD EPYC 9755).", "r²SCAN+rVV10 search for saddles and their ends in the DFT code, with the learned potential PET-MAD choosing the steps (112 atoms): 2,625 s on 16 vCPUs (Intel Xeon).", "search for the lowest product with the learned potential PET-MAD and D3(BJ) (112 atoms): 344 s on 16 vCPUs (Intel Xeon).", "rev-vdW-DF2 single point of a molecule in the DFT code, with a search for lower electronic states (4 atoms): 29 s on 8 vCPUs (Intel Xeon).", "RPBE single point of a molecule in the DFT code, with a search for lower electronic states (4 atoms): 12 s on 8 vCPUs (Intel Xeon).", "HSE06-D3(BJ) single point of a molecule in the DFT code, with a search for lower electronic states (4 atoms): 32 s on 8 vCPUs (Intel Xeon).", "ωB97M-V single point of a molecule in the DFT code, with a search for lower electronic states (4 atoms): 76 s on 8 vCPUs (Intel Xeon).", "rev-vdW-DF2 single point, with a search for lower electronic states (108 atoms): 42 s on 16 vCPUs (AMD EPYC).", "RPBE single point, with a search for lower electronic states (108 atoms): 43 s on 16 vCPUs (AMD EPYC).", "HSE06-D3(BJ) single point, with a search for lower electronic states (108 atoms): 19 s on one H200.", "ωB97M-V single point, with a search for lower electronic states (108 atoms): 45 s on one H200.", "rev-vdW-DF2 single points on 3 structures in the DFT code, with a search for lower electronic states (112 atoms): 285 s on 16 vCPUs (Intel Xeon).", "RPBE single points on 3 structures in the DFT code, with a search for lower electronic states (112 atoms): 561 s on 16 vCPUs (Intel Xeon).", "HSE06-D3(BJ) single points on 3 structures in the DFT code, with a search for lower electronic states (112 atoms): 61 s on one H100.", "ωB97M-V single points on 3 structures in the DFT code, with a search for lower electronic states (112 atoms): 151 s on one H100.", "r²SCAN+rVV10 force constants by finite differences in the DFT code, 4 runs (108 to 112 atoms): 866 to 1,652 s each on 16 vCPUs (AMD EPYC, Intel Xeon, Intel Xeon 6975P-C).", "r²SCAN+rVV10 force constants by finite differences in the DFT code (4 atoms): 103 s on 8 vCPUs (Intel Xeon)."]}